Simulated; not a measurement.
{"formula": "CuSi2P3", "space_group": "Imm2", "property": "Seebeck coefficient against doping and temperature", "of": {"carriers": "electrons"}, "method": {"name": "Boltzmann equation at a constant relaxation time, on r²SCAN's bands with spin–orbit coupling", "program": "The DFT code and BoltzTraP2 26.3.1", "known_error": "In our tests on six undoped semimetals at 300 K, it had the wrong sign in four, and missed the measured coefficients by 9 to 177 μV/K. In later tests with the DFT code on ScAs and WSi₂, whose bands overlap by over 1 eV, it had the right signs, and missed their small coefficients by up to 7 μV/K. In our tests on 18 doped crystals with gaps under 1 eV in r²SCAN, it missed 76 measured coefficients by 24 μV/K in the median, and nine in ten by under 100."}, "notes": ["BoltzTraP2 interpolated the bands from 598 k-points that symmetry leaves distinct, and misses further points near the edges by about 2 meV.", "Each mass is that of one parabolic band with as many electrons and the same conductivity or Seebeck coefficient. Those are of the electrons alone, and count the undoped crystal's own among them.", "The values without an axis are for grains of all orientations side by side.", "While one sign of carrier conducts, the coefficient depends on how the relaxation time changes with energy, and not on its length. The second set of values has scattering in proportion to the density of states, which in doped crystals missed measurements by more, nearly always falling short, and sometimes had the wrong sign. Among undoped semimetals it had the measured sign in CoSi, NbP, NbAs, TaAs and ScAs, but on r²SCAN's bands not in Fe₂VAl.", "Doping only moves the Fermi level in the static crystal's bands, which is crude at 10²¹ per cm³. Phonon drag and polarons are left out, and whether the crystal can be so doped or so heated isn't calculated."], "caution": "Some of these results are doubtful; see the notes after them.", "structure": {"cell": {"a": 3.682, "b": 11.032, "c": 5.273}, "sites": [["Cu", "2a", 0, 0, 0], ["Si", "4d", 0, 0.3367, 0.0096], ["P", "2b", 0, 0.5, 0.2522], ["P", "4d", 0, 0.1664, 0.2505]], "relaxed_in": "r²SCAN", "starting_structure": "a calculated one from the Alexandria database"}, "values": {"net_doping_per_cm3": [1e+18, 1e+19, 1e+20, 1e+21], "seebeck_coefficient_microvolt_per_K": {"300 K": [-11, -20, -76, -44], "600 K": [-25, -30, -73, -77], "900 K": [-40, -43, -74, -103]}, "seebeck_coefficient_with_scattering_by_density_of_states_microvolt_per_K": {"300 K": [-25, -33, -80, -22], "600 K": [-17, -21, -49, -35], "900 K": [-8, -10, -28, -50]}, "seebeck_coefficient_by_axis_microvolt_per_K": {"a": {"300 K": [-17, -26, -81, -37], "600 K": [-29, -34, -74, -68], "900 K": [-38, -41, -69, -93]}, "b": {"300 K": [-63, -66, -80, -47], "600 K": [-95, -97, -111, -81], "900 K": [-124, -125, -136, -109]}, "c": {"300 K": [83, 76, -6, -75], "600 K": [60, 54, -18, -119], "900 K": [0, -5, -55, -145]}}, "conductivity_over_relaxation_time_1e18_per_ohm_m_s": {"300 K": [7.2, 7.3, 9.6, 68], "600 K": [13, 13, 15, 66], "900 K": [20, 20, 22, 66]}, "conductivity_over_relaxation_time_by_axis_1e18_per_ohm_m_s": {"a": {"300 K": [17, 17, 23, 150], "600 K": [32, 32, 36, 150], "900 K": [47, 48, 51, 140]}, "b": {"300 K": [2.3, 2.3, 3.4, 22], "600 K": [3.5, 3.6, 4.4, 22], "900 K": [5.0, 5.1, 5.9, 21]}, "c": {"300 K": [2.3, 2.2, 2.0, 30], "600 K": [4.6, 4.6, 4.2, 30], "900 K": [8.1, 8.1, 8.1, 32]}}, "undoped_seebeck_coefficient_microvolt_per_K": {"300 K": -10, "600 K": -24, "900 K": -39}, "undoped_seebeck_coefficient_with_scattering_by_density_of_states_microvolt_per_K": {"300 K": -25, "600 K": -17, "900 K": -8}, "undoped_seebeck_coefficient_by_axis_microvolt_per_K": {"a": {"300 K": -16, "600 K": -29, "900 K": -37}, "b": {"300 K": -63, "600 K": -94, "900 K": -124}, "c": {"300 K": 84, "600 K": 60, "900 K": 0}}, "undoped_conductivity_over_relaxation_time_1e18_per_ohm_m_s": {"300 K": 7.2, "600 K": 13, "900 K": 20}, "undoped_conductivity_over_relaxation_time_by_axis_1e18_per_ohm_m_s": {"a": {"300 K": 17, "600 K": 32, "900 K": 47}, "b": {"300 K": 2.2, "600 K": 3.5, "900 K": 5.0}, "c": {"300 K": 2.3, "600 K": 4.6, "900 K": 8.1}}, "undoped_carriers_of_each_sign_per_cm3": {"300 K": 4.9e+19, "600 K": 1e+20, "900 K": 1.6e+20}, "fermi_level_above_the_conduction_band_bottom_eV": {"300 K": [0.03, 0.03, 0.07, 0.31], "600 K": [0.03, 0.04, 0.07, 0.3], "900 K": [0.03, 0.03, 0.06, 0.28]}, "conductivity_mass_in_electron_masses": {"300 K": [0.36, 0.36, 0.38, 0.42], "600 K": [0.39, 0.39, 0.39, 0.43], "900 K": [0.41, 0.41, 0.41, 0.44]}, "seebeck_mass_in_electron_masses": {"300 K": [1.1, 1.1, 1.1, 1.5], "600 K": [1.1, 1.1, 1.1, 1.4], "900 K": [1.2, 1.2, 1.2, 1.3]}, "highest_power_factor_over_relaxation_time_1e10_W_per_m_K2_s": {"300 K": 13, "600 K": 40, "900 K": 69}, "doping_at_that_power_factor_per_cm3": {"300 K": 8e+20, "600 K": 9e+20, "900 K": 1e+21}, "seebeck_coefficient_at_that_power_factor_microvolt_per_K": {"300 K": -49, "600 K": -82, "900 K": -103}, "with_a_coefficient_of_at_least_100_microvolt_per_K": {"highest_power_factor_over_relaxation_time_1e10_W_per_m_K2_s": {"600 K": 34}, "doping_at_that_power_factor_per_cm3": {"600 K": 5e+20}, "seebeck_coefficient_at_that_power_factor_microvolt_per_K": {"600 K": -100}}, "overlap_of_these_bands_eV": 0.05}, "ground_state": {"method": "r²SCAN", "program": "dft", "energy_above_hull_meV_per_atom": 5, "magnetic_order": "none"}, "notes_on_the_results": {"notes": ["The undoped crystal's own electrons and holes change the coefficient by 10 μV/K or more up to 10²⁰ per cm³ at 300 K, up to 10²⁰ at 600 K and up to 10²⁰ at 900 K, and the second set's often at heavier doping and lower temperature too. Those values hang on the overlap, and on giving electrons and holes the same relaxation time. r²SCAN can close a real gap. HSE06 gives these bands a gap of 0.27 eV.", "The bands have an overlap of 0.05 eV, against an overlap of 0.06 eV without spin–orbit coupling. A narrow gap or an overlap can change much with the method, and these results with it.", "Within 0.3 eV of their bottom, the conduction bands have minima at a point near k = (0, 0.99, 0.19) (2 valleys), at the zone-boundary point k = (0.5, 0.5, 0) (2 valleys, 0.22 eV higher) and at a point near k = (0.33, 1, 0) (2 valleys, 0.22 eV higher). Here k is in the reciprocal axes of the conventional cell. Valleys with a barrier of under 15 meV between them count as one.", "If the real crystal has a gap, even HSE06 may leave it too narrow or closed, since the structure was relaxed without one, which can move the bonds that set it.", "The undoped values hang on the overlap, and the coefficient above all on the assumption that electrons and holes have the same relaxation time.", "The highest power factor is sought among the dopings of 10¹⁷ to 10²¹ per cm³ that give the coefficient the carriers' own sign, and leave the Fermi level within 0.5 eV of the overlap. At 900 K it is still rising at one of those limits. At 300 and 600 K its coefficient is under 100 μV/K in size, so the carriers' own conduction of heat would leave a poor thermoelectric.", "The remaining notes are on the crystal's structure and ground state.", "The crystal lies 5 meV per atom above another structure of this formula, one from Alexandria in space group Cc.", "The ground state's bands, in r²SCAN, touch or overlap only slightly, and that functional can close a real gap."]}, "run_times": {"this_property": ["r²SCAN+SOC single point with band energies, 4 runs (6 atoms, 480 k-points): from 13 s (bands at 66 k-points) to 26 s (bands at 255 k-points) on 16 vCPUs (AMD EPYC), summing to 70 s.", "BoltzTraP2, band interpolation and Boltzmann transport (6 atoms, 12 bands, 598 irreducible k-points): 39 s on 4 vCPUs (Intel Xeon).", "BoltzTraP2, band interpolation and search for valleys (6 atoms, 12 bands, 598 irreducible k-points): 26 s on 4 vCPUs (Intel Xeon).", "Together these used 23 vCPU-minutes."]}}